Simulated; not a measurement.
{"formula": "CuHg2AlS4", "space_group": "I-4", "property": "point defect", "of": {"defect": "Cu vacancy"}, "method": {"name": "r²SCAN supercell at one k-point, searched from several starting structures in PBEsol, corrected for its size, and set against HSE06's band edges", "program": "VASP 6.6.1, with our DFT code for the band edges and the permittivity, and pydefect 0.10.1 for the correction"}, "notes": ["The remaining notes are on the crystal's structure and ground state.", "r²SCAN puts Cu's and Ag's filled d levels too high, so such a compound's gap is typically 0.6 to 1.1 eV too narrow, and can close."], "caution": "Some of these results are doubtful; see the notes after them.", "structure": {"cell": {"a": 5.648, "c": 10.938}, "sites": [["Cu", "2a", 0, 0, 0], ["Hg", "2b", 0, 0, 0.5], ["Hg", "2c", 0, 0.5, 0.25], ["Al", "2d", 0, 0.5, 0.75], ["S", "8g", 0.2057, 0.2531, 0.8745]], "relaxed_in": "r²SCAN", "starting_structure": "a calculated one from the Alexandria database"}, "values": {"host_band_gap_eV": 1.33, "stable_charges": [0, -1], "transition_levels": [{"charges": "0/-1", "above_valence_band_eV": 0.05, "below_conduction_band_eV": 1.29, "kind": "shallow acceptor"}], "formation_energy_with_fermi_level_at_valence_band_top_eV": {"+1": 1.05, "0": 0.92, "-1": 0.97}, "formation_energy_with_fermi_level_in_mid_gap_eV": 0.3, "growth_for_these_energies": {"favours_the_defect": "most", "chemical_potentials_from_elements_at_0_K_eV": {"Cu": -0.66}, "in_equilibrium_with": ["the phases into which the crystal would decompose, in its place", "elemental S", "solid HgS from the Materials Project", "solid CuAlS₂ from the Materials Project", "solid HgAl₂S₄ from the Materials Project"]}, "opposite_growth": {"chemical_potentials_from_elements_at_0_K_eV": {"Cu": -0.14}, "in_equilibrium_with": ["the phases into which the crystal would decompose, in its place", "elemental Hg", "solid HgS from the Materials Project", "solid CuAlS₂ from the Materials Project", "solid Cu₃AlS₄ from our own calculations"], "adds_to_formation_energy_eV": 0.53}}, "ground_state": {"method": "r²SCAN", "program": "our DFT code", "energy_above_hull_meV_per_atom": 16, "magnetic_order": "none"}, "notes_on_the_results": {"notes": ["Charges from +1 to −1 were calculated, in a supercell of 48 atoms whose images lie 10.5 Å apart. There, at one mean-value k-point, away from Γ, VASP relaxed seven defect structures with PBEsol, and then, with r²SCAN, the best at each charge that the defect held. A relaxation stops, often at its first step in the second functional, once it is predicted to gain under 4 meV more in the first or 8 meV in the second, and that gain is counted. One that runs out of steps may have up to 50 meV left. The size correction (after Kumagai and Oba) uses a static permittivity of 14.1 to 19.0 by axis, from our DFT code's perturbation theory with r²SCAN. That functional gives this crystal a direct gap of only 0.50 eV, so the permittivity is a rough one, from a coarse k-mesh that avoids the points of high symmetry.", "Aligned by the mean electrostatic potential, HSE06's valence-band top lies 0.64 eV below r²SCAN's, and its conduction-band bottom 0.18 eV above r²SCAN's, whose gap is 0.51 eV with the supercell's settings. These values leave out spin–orbit coupling, which narrows the ground state's gap by 0.03 eV. Unless it is said below, a deep level stays put while those edges move, so its depth changes by that edge's shift.", "The level (0/−1) is shallow: no deeper state of its hole was found by a search that began in PBEsol, and a hydrogen-like model with a calculated band mass of 0.87 free-electron masses binds it by roughly 0.049 eV. No positive state was found to be stable in the gap (though the crossing (+1/−1) lies only 0.04 eV inside the valence band).", "At a charge of −1, its 4 nearest S (at first 2.30 Å away) move about 0.05 Å inwards.", "At a charge of +1 it or the atoms near it can rearrange, but the best such structure that was found misses being stable by 0.13 eV where it comes nearest: its 4 nearest S (at first 2.30 Å away) move by up to 0.4 Å inwards, and two S have formed a bond of 2.11 Å.", "These energies put the crystal 16 meV per atom above its competing phases of other formulas, which is within the functional's error, so it is taken as level with them, which narrows the chemical potentials' range or fixes them.", "With the Fermi level less than 0.37 eV below the conduction-band bottom its energy is below zero, so it would form until it had pushed the Fermi level back."], "on_the_method": {"known_error": "This sort of defect wasn't checked systematically, but donors' levels deeper than 0.1 eV were 0.4 eV from measured ones on average, and anion vacancies' 0.6 eV; formation energies were 0.5 eV off for Schottky and Frenkel pairs, nearly all in halides, and a like calculation of neutral oxygen vacancies was 0.8 eV off."}}, "run_times": {"this_property": ["Our DFT code, r²SCAN single point (8 atoms, 4×4×4 k-mesh): 11 s on 4 vCPUs (Intel Xeon Platinum 8259CL).", "Our DFT code, HSE06 single point with band energies (8 atoms, 5×5×5 k-mesh, bands at 1 k-point): 36 s on 16 vCPUs (AMD EPYC).", "Our DFT code, r²SCAN single point with band energies (8 atoms, 5×5×5 k-mesh, bands at 4 k-points): 7 s on 4 vCPUs (Intel Xeon).", "Our DFT code, r²SCAN DFPT permittivity and Born charges with their ground state (8 atoms, 4×4×4 k-mesh): 10 min on 4 vCPUs (Intel Xeon Platinum 8259CL).", "Our DFT code, r²SCAN DFPT Γ-point phonons with their ground state (8 atoms, 4×4×4 k-mesh): 30 min on 4 vCPUs (Intel Xeon Platinum 8259CL).", "pydefect, finite-size charge corrections, 6 runs: 2 to 4 s each on 4 vCPUs, summing to 16 s.", "Its runs, timed or not, include those on the perfect crystal, and any on an element, but not those behind its hull of competing phases."]}}